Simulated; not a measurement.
{"formula": "Ti2RhPd", "space_group": "I4/mmm", "property": "electric field gradients and quadrupole couplings", "method": {"name": "r²SCAN", "program": "dft", "known_error": "In our tests on 74 crystals, none a known magnet or with a U, 83 quadrupole couplings lay typically 10% from the measured ones, but small ones can be far off, and in four salts with nearly degenerate d orbitals Fe's Mössbauer splittings were mostly 1.6 to 3 times too large."}, "notes": ["The gradients are those of the magnetic state, whose order, uneven filling of the orbitals or slight distortion can give a site a gradient or an asymmetry that the structure's symmetry forbids."], "caution": "Some of these results are doubtful; see the notes after them.", "values": {"sites": null}, "structure": {"cell": {"a": 4.077, "c": 7.257}, "sites": [["Ti", "4d", 0, 0.5, 0.25], ["Rh", "2a", 0, 0, 0], ["Pd", "2b", 0, 0, 0.5]], "relaxed_in": "r²SCAN", "starting_structure": "a calculated one from the Alexandria database"}, "ground_state": {"method": "r²SCAN", "program": "dft", "energy_above_hull_meV_per_atom": 43, "magnetic_order": "antiferromagnetic"}, "notes_on_the_results": {"notes": ["The gradients are for atoms at rest. Vzz is the tensor's principal value of largest size, in 10²¹ V/m², and η its asymmetry. C_Q is the size of eQVzz/h, for ⁴⁹Ti, which has spin 7/2 and Q = +247 mb (Stone, IAEA, INDC(NDS)-0833, 2021). None is given as a value, since a gradient at Ti didn't settle.", "The gradient at Ti didn't settle, since its Vzz of about −0.13 changes by 0.05 on a coarser mesh of k-points.", "Vzz at other sites: Rh +1.78, Pd +4.24.", "At another element's site that isn't called unsure, a coarser mesh of k-points may change the gradient by up to a quarter, or by 0.04 × 10²¹ V/m² where it is small.", "The remaining notes are on the crystal's structure and ground state.", "The crystal's relaxation moved far from the starting structure.", "Only some starts reach its moments, and DFT often gives such a metal moments that the real one lacks, so this one's may not be real.", "Against the structure on which the magnetic orders were first compared, the lowest one's relaxation strains the crystal by up to 12.1%."]}, "run_times": {"this_property": ["r²SCAN single point with electric field gradients, 2 runs (8 atoms, spin-polarised): 28 s (1,452 k-points) and 43 s (3,136 k-points) on 16 vCPUs (Intel Xeon)."]}}